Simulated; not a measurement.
{"formula": "NbRu3Ga2", "space_group": "P4/mmm", "property": "orbital make-up of the electronic states", "method": {"name": "r²SCAN, with Löwdin's projections of the states", "program": "our DFT code", "known_error": "In our tests on 61 crystals, our DFT code and VASP agreed within 0.05 eV on a centre and 1 point on a share nine times in ten, but another choice of orbitals often changes a share by 10 to 60% of itself, and typically moves a centre by 0.1 eV, or by 0.3 for an early metal's d and 0.7 for a metal's p."}, "notes": ["Our DFT code projects the states on free atoms' orbitals, made orthogonal by Löwdin's method, and our own script averages over energy, so counts and shares are approximate.", "A shell's centre is the mean energy of the middle 80% of its filled states, over all its element's atoms, and its marks are the means around their 10% and 90% points. Its count includes its share of the bonds, so a formally empty shell has one too.", "Energies are from the Fermi level, and states are counted down to −12 eV, or −17 for Nb 4d, Ga 4s and Ga 4p. A shell may have gaps between its marks, so its centre is a mean and needn't be a level. Weight in a distant band can pull a mark far out, and the centre too.", "Densities of states are of both spins, and are converged to about 5%, except beside narrow peaks and in dips. Those at the Fermi level are averaged over about 0.1 eV, so beside a steep edge they take in its tail.", "The rest of the states lies in shells that aren't named, such as most elements' outer s, or in no orbital, as between the atoms. Most metals' empty p shells aren't projected on, so their neighbours' counts and shares take in part of that weight."], "values": {"filled_shells": {"Nb 4d": {"electrons_per_atom": 3.9, "centre_eV": -3.53, "lower_mark_eV": -5.2, "upper_mark_eV": -1.5}, "Ru 4d": {"electrons_per_atom": 7.4, "centre_eV": -2.56, "lower_mark_eV": -5.0, "upper_mark_eV": -0.7}, "Ga 4s": {"electrons_per_atom": 1.0, "centre_eV": -7.53, "lower_mark_eV": -9.5, "upper_mark_eV": -4.0}, "Ga 4p": {"electrons_per_atom": 2.1, "centre_eV": -3.97, "lower_mark_eV": -7.7, "upper_mark_eV": -1.2}}, "states_at_the_fermi_level_per_eV_per_atom": 0.31, "mean_states_per_eV_per_atom_in_ranges_from_the_fermi_level": {"−1.5 to 0 eV": 0.88, "−0.3 to 0 eV": 0.43, "0 to 0.3 eV": 0.28, "0 to 1.5 eV": 0.52}, "shares_at_the_fermi_level_percent": {"Ru 4d": 68, "Nb 4d": 12, "Ga 4p": 11, "Ga 4s": 1, "the rest": 8}, "states_at_the_fermi_level_per_eV_per_atom_of_its_element": {"Nb 4d": 0.23, "Ru 4d": 0.43, "Ga 4s": 0.007, "Ga 4p": 0.099}}, "structure": {"cell": {"a": 3.097, "c": 8.954}, "sites": [["Nb", "1a", 0, 0, 0], ["Ru", "1d", 0.5, 0.5, 0.5], ["Ru", "2h", 0.5, 0.5, 0.1706], ["Ga", "2g", 0, 0, 0.3419]], "relaxed_in": "r²SCAN", "starting_structure": "a calculated one from the Alexandria database"}, "ground_state": {"method": "r²SCAN", "program": "our DFT code", "energy_above_hull_meV_per_atom": 78, "magnetic_order": "none"}, "notes_on_the_results": {"notes": ["Within 1.5 eV of the Fermi level the density of states, per eV and atom and averaged over about 0.1 eV, is highest (1.43) at −1.25 eV. Within 1.5 eV of the Fermi level it is lowest (0.24) at +0.30 eV."]}, "run_times": {"this_property": ["Our DFT code, r²SCAN single point with density of states (6 atoms, 484 k-points, 3,528-point k-mesh for the density of states): 23 s on 4 vCPUs (AMD EPYC)."]}}